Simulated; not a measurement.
{"formula": "Y4PtCu3", "space_group": "Pmm2", "property": "Bader charges", "method": {"name": "r²SCAN, with Bader's analysis of the density", "program": "our DFT code", "known_error": "In our tests on over 100 crystals, our DFT code's and VASP's mean charges of an element differed by 0.01 e in the median, and by about 0.3 e at most, in perchlorates, where our DFT code's match a calculation with all the electrons."}, "notes": ["Sites are numbered by element in the order of the structure's list, and are given only where an element's atoms differ by 0.05 e or more.", "A Bader charge is not an oxidation state: in a salt it's usually smaller, and in an alloy it also counts how the atoms share the space.", "Our own script averages the atoms' charges, and gives any maximum of the density on a bond between two like atoms of a non-metal or metalloid to those atoms.", "Electrons between the atoms, as in an electride, count as an atom's unless the density has a maximum there.", "The values leave out spin–orbit coupling."], "values": {"mean_charges_e": {"Y": 1.57, "Pt": -2.09, "Cu": -1.4}, "charges_of_unlike_sites_e": {"Y1": 1.56, "Y2": 1.5, "Y3": 1.57, "Y4": 1.64, "Cu1": -1.25, "Cu2": -1.48, "Cu3": -1.46}, "mean_basin_volumes_Å3": {"Y": 17.1, "Pt": 30.8, "Cu": 24.9}}, "structure": {"cell": {"a": 3.774, "b": 4.459, "c": 10.334}, "sites": [["Y", "1a", 0, 0, 0], ["Y", "1b", 0, 0.5, 0.2786], ["Y", "1c", 0.5, 0, 0.5029], ["Y", "1d", 0.5, 0.5, 0.7785], ["Pt", "1a", 0, 0, 0.7179], ["Cu", "1b", 0, 0.5, 0.5628], ["Cu", "1c", 0.5, 0, 0.2094], ["Cu", "1d", 0.5, 0.5, 0.0703]], "relaxed_in": "r²SCAN", "starting_structure": "a calculated one from the Alexandria database"}, "ground_state": {"method": "r²SCAN", "program": "our DFT code", "energy_above_hull_meV_per_atom": 8, "magnetic_order": "none"}, "run_times": {"this_property": ["Our DFT code, r²SCAN single point with Bader charges (8 atoms, 504 k-points): 54 s on 4 vCPUs (AMD EPYC)."]}}